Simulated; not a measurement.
{"formula": "CaAlF5", "space_group": "C2/c", "property": "large polarons", "method": {"name": "r²SCAN, by Fröhlich's model and Feynman's solution of it, from the band masses, the Born charges and the vibrations at Γ", "program": "dft", "known_error": "In our tests on six simple semiconductors and halides, the electrons' coupling lay within 20% of the value that follows from measurements in five (listed by Devreese, arXiv:cond-mat/0004497) and was half of it in CuCl (whose measured phonon we took from memory), and holes, edges of d or f bands and compounds of Pb, Bi or Po weren't tested."}, "notes": ["Masses are in electron masses, at the polar phonons' energy from each band edge, and α is the Fröhlich coupling. The model leaves out short-range forces, which can trap a carrier whatever its α.", "Here k is in the reciprocal vectors of the cell that is given.", "The remaining notes are on the crystal's structure and ground state.", "The gap of a halide in r²SCAN is typically 25 to 35% too narrow, by our tests."], "caution": "Some of these results are doubtful; see the notes after them.", "structure": {"cell": {"a": 8.722, "b": 6.311, "c": 7.324, "beta": 114.95}, "sites": [["Ca", "4e", 0, 0.4553, 0.25], ["Al", "4a", 0, 0, 0], ["F", "4e", 0, 0.0598, 0.25], ["F", "8f", 0.0123, 0.2836, 0.9725], ["F", "8f", 0.2219, 0.0188, 0.6139]], "relaxed_in": "r²SCAN", "starting_structure": "a measured one from the Crystallography Open Database"}, "values": {"electron_frohlich_coupling": 3.85, "electron_polaron_binding_meV": 251, "electron_polaron_mass_m_e": 1.4, "hole_frohlich_coupling": 13.2, "hole_polaron_binding_meV": null, "hole_polaron_mass_m_e": null, "mean_longitudinal_polar_phonon_meV": 62}, "ground_state": {"method": "r²SCAN", "program": "dft", "energy_above_hull_meV_per_atom": 5, "magnetic_order": "none"}, "notes_on_the_results": {"notes": ["ε∞ is 1.96 and ε₀ is 5.69, and 1/ε∞ − 1/ε₀, as a mean over directions, is 0.333. The longitudinal polar modes that screen most lie between 36 and 96 meV.", "Electrons, at Γ: the conductivity mass is 0.58, and α uses ⟨√m⟩² = 0.58. Summed over the polar modes, α is 3.85, and with a mean phonon of 62 meV the length √(ħ/2mω) is 10.4 Å. The polaron is bound by 251 meV, and its mass is 1.4.", "Holes, at Γ: the conductivity mass is 5.8, and α uses ⟨√m⟩² = 6.7. Summed over the polar modes, α is 13.21, and with a mean phonon of 62 meV the length √(ħ/2mω) is 3.0 Å. The polaron is bound by 1320 meV, and its mass is 4400. With the band's anisotropy, the coupling is taken to add to the polaron's mass as α = 14.81 would in a round band. By direction and band, the masses run from about 3.6 to 15 or more, so one mass stands for them only roughly. The polaron's binding and mass count as no value, since so strongly coupled a carrier may well trap itself and hop, which a large polaron's model doesn't describe. Another valley at the zone-boundary point k = (0.5, 0.5, 0), 0.06 eV further from the gap, is left out."]}, "run_times": {"this_property": ["r²SCAN DFPT Γ-point phonons, permittivity and Born charges with their ground state (14 atoms, 60 k-points, 60-point k-mesh for the density and further k-points of its own for the field's response): 19 s on 16 vCPUs (AMD EPYC).", "r²SCAN single point with band energies (14 atoms, 60 k-points, bands at 98 k-points): 8 s on 16 vCPUs (AMD EPYC).", "r²SCAN single point with band energies, 3 runs (14 atoms, 60 k-points, bands at 25 k-points): 8 to 9 s each on 4 vCPUs (AMD EPYC), summing to 25 s.", "Together these used 8.9 vCPU-minutes."]}}